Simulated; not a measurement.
{"formula": "NdCoC2", "space_group": "Cc", "property": "phonon-limited electrical resistivity", "method": {"name": "An attempt at harmonic phonons and their coupling to each spin's electrons by linear response in PBEsol, without spin–orbit coupling", "program": "our DFT code", "known_error": "It leaves out magnons and disorder of the spins, and in our tests it gave 0.24 to 0.79 times the measured resistivities of seven magnets that are ordered at 300 K, and Fe's current a polarisation of 21%, against 77% measured in a film (arXiv:2412.20531), but no crystal in those tests has 4f moments."}, "notes": ["It's in PBEsol since we don't run r²SCAN's linear response on magnets.", "The remaining notes are on the crystal's structure and ground state.", "Nd is calculated as trivalent, with its 4f electrons held in the core, so their moment and levels are left out. Its PAW file is pslibrary's, regenerated with an added f projector that was set by agreement with VASP."], "caution": "The crystal's structure or ground state is in some doubt; see the notes after the results.", "values": {"resistivity_300K_microohm_cm": null}, "structure": {"cell": {"a": 5.352, "b": 5.358, "c": 7.361, "beta": 101.84}, "sites": [["Nd", "4a", 0, 0.0731, 0], ["Co", "4a", 0.0567, 0.4293, 0.6949], ["C", "4a", 0.3295, 0.1803, 0.7731], ["C", "4a", 0.4828, 0.0757, 0.9268]], "relaxed_in": "r²SCAN", "starting_structure": "a calculated one from the Materials Project"}, "ground_state": {"method": "r²SCAN", "program": "our DFT code", "energy_above_hull_meV_per_atom": 0, "magnetic_order_without_4f_moments": "antiferromagnetic", "kind_of_order_is_decided_in_this_method": false}, "notes_on_the_results": {"notes": ["No value is given. PBEsol loses its moments, so the response would be of another state than the ground state's. Either state may be the real one.", "The remaining notes are on the crystal's structure and ground state.", "The magnetic order is undecided, since the lowest states are too close to rank with confidence. Only some starts reach its moments, and DFT often gives such a metal moments that the real one lacks, so this one's may not be real. In the real crystal, ordered 4f spins can induce such weak moments, and set their order."]}, "run_times": {"this_property": ["Our DFT code, PBEsol single point (16 atoms, 48 k-points, spin-polarised): 32 s on 4 vCPUs (AMD EPYC).", "Our DFT code, PBEsol single point, 2 runs (16 atoms, 420 k-points): 39 s and 1.8 min (spin-polarised) on 16 vCPUs (Intel Xeon).", "Our DFT code, PBEsol relaxation (16 atoms, 200 k-points, 6 steps): 58 s on 16 vCPUs (Intel Xeon).", "Together these used 57 vCPU-minutes."]}}